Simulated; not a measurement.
{"formula": "Na2CeP2", "space_group": "P-3m1", "property": "orbital make-up of the electronic states", "method": {"name": "r²SCAN, with Löwdin's projections of the states", "program": "our DFT code", "known_error": "In our tests on 61 crystals, our DFT code and VASP agreed within 0.05 eV on a centre and 1 point on a share nine times in ten, but another choice of orbitals often changes a share by 10 to 60% of itself, and typically moves a centre by 0.1 eV, or by 0.3 for an early metal's d and 0.7 for a metal's p."}, "notes": ["Our DFT code projects the states on free atoms' orbitals, made orthogonal by Löwdin's method, and our own script averages over energy, so counts and shares are approximate.", "A shell's centre is the mean energy of the middle 80% of its filled states, over all its element's atoms, and its marks are the means around their 10% and 90% points. Its count includes its share of the bonds, so a formally empty shell has one too.", "Energies are from the valence-band top, and states are counted down to −12 eV, or −17 for Ce 5d and P 3p. A shell may have gaps between its marks, so its centre is a mean and needn't be a level. Weight in a distant band can pull a mark far out, and the centre too.", "The shares of the highest filled and the lowest empty state are means over any states that are degenerate with them. Those within 0.3 eV can differ, since a flatter band nearby can outweigh that state.", "The rest of the states lies in shells that aren't named, such as most elements' outer s, or in no orbital, as between the atoms. Most metals' empty p shells aren't projected on, so their neighbours' counts and shares take in part of that weight.", "The d shell of Ce is wide enough to take in part of the neighbours' states, so its weight in the filled states can be too high.", "These states are calculated without spin–orbit coupling, which would split Ce 4f.", "The remaining notes are on the crystal's structure and ground state.", "r²SCAN leaves the 4f electron of trivalent Ce at the Fermi level, which can make an insulator a metal. A partly filled 4f shell has several states in r²SCAN, and a calculation can end in one that is up to 0.1 eV per atom above the lowest."], "caution": "The crystal's structure or ground state is in some doubt; see the notes after the results.", "structure": {"cell": {"a": 4.362, "c": 7.23}, "sites": [["Na", "2d", "1/3", "2/3", 0.3744], ["Ce", "1a", 0, 0, 0], ["P", "2d", "1/3", "2/3", 0.8016]], "relaxed_in": "r²SCAN", "starting_structure": "a calculated one from the Alexandria database"}, "values": {"filled_shells": {"Ce 5d": {"electrons_per_atom": 2.2, "centre_eV": null, "lower_mark_eV": null, "upper_mark_eV": -0.7}, "Ce 4f": {"electrons_per_atom": 1.0, "centre_eV": -0.38, "lower_mark_eV": -1.2, "upper_mark_eV": -0.1}, "P 3p": {"electrons_per_atom": 4.1, "centre_eV": -1.1, "lower_mark_eV": -2.2, "upper_mark_eV": -0.2}}, "shares_within_0.3_eV_of_the_valence_band_top_percent": {"P 3p": 66, "Ce 4f": 28, "Ce 5d": 3, "the rest": 4}, "shares_within_0.3_eV_of_the_conduction_band_bottom_percent": {"Ce 4f": 97, "Ce 5d": 1, "P 3p": 1, "the rest": 1}, "shares_of_the_highest_filled_state_percent": {"P 3p": 61, "Ce 4f": 37, "the rest": 2}, "shares_of_the_lowest_empty_state_percent": {"Ce 4f": 99, "the rest": 1}}, "ground_state": {"method": "r²SCAN", "program": "our DFT code", "energy_above_hull_meV_per_atom": 43, "magnetic_order": "none"}, "notes_on_the_results": {"notes": ["Part of Ce 5d lies far down, among the s bands, which pull its lower mark down to −8.5 eV, and can pull its centre too, which comes out at −2.22 eV, so neither is given as a value.", "The remaining notes are on the crystal's structure and ground state.", "At its size, the gap in r²SCAN is typically 20 to 40% too narrow, by our tests, and can be under half the real one.", "Its Ce comes out tetravalent, with no moment, which is doubtful in a compound without N, O, F or Cl: in our tests Ce was trivalent in all 30 such compounds that had a gap and a measured structure, though most of their formulas ask for that. So the real crystal, if it exists, may have moments on Ce, and then a narrower gap or none, whatever the method's usual error."]}, "run_times": {"this_property": ["Our DFT code, r²SCAN single point with density of states (5 atoms, 256 k-points, 1,800-point k-mesh for the density of states): 36 s on 4 vCPUs (Intel Xeon)."]}}